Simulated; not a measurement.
{"formula": "CaZn2(OH)6·2H2O", "space_group": "P2_1/c", "property": "refractive index and optical absorption", "method": {"name": "r²SCAN by independent particles, moved to HSE06's gap, without excitons, local fields, phonons or spin–orbit coupling", "program": "dft", "known_error": "In our tests on 54 crystals with direct gaps over 1.2 eV, it missed the refractive index measured below the gap by 3% on average, while Abbe numbers were about a quarter too high, and absorption near the edge was often only half the measured."}, "notes": ["The remaining notes are on the crystal's structure and ground state.", "The gap in r²SCAN is typically 20 to 30% too narrow, by our tests."], "caution": "The crystal's structure or ground state is in some doubt; see the notes after the results.", "values": {"refractive_index_at_long_wavelengths": 1.56, "electronic_permittivity": 2.43, "refractive_index_at_589_nm": 1.57, "refractive_index_at_589_nm_by_polarisation": {"perpendicular to the ab plane": 1.56, "along b": 1.57, "along a": 1.58}, "birefringence_at_long_wavelengths": 0.016, "birefringence_at_589_nm": 0.018, "abbe_number": 58, "onset_of_direct_absorption_at_1_per_μm_eV": 5.5, "onset_above_band_gap_eV": 0.04, "onset_of_direct_absorption_at_10_per_μm_eV": 6.55, "direct_absorption_at_589_nm_per_μm": 0, "efficiency_of_an_ideal_solar_cell_0.5_μm_thick_by_direct_absorption_percent": 0.0}, "structure": {"cell": {"a": 6.357, "b": 10.862, "c": 5.749, "beta": 103.16}, "sites": [["Ca", "2a", 0, 0, 0], ["Zn", "4e", 0.4646, 0.1673, 0.8384], ["O", "4e", 0.0356, 0.6568, 0.2262], ["O", "4e", 0.1589, 0.1288, 0.7637], ["O", "4e", 0.3446, 0.542, 0.7463], ["O", "4e", 0.4649, 0.6786, 0.3066], ["H", "4e", 0.0331, 0.2398, 0.2732], ["H", "4e", 0.101, 0.1218, 0.5921], ["H", "4e", 0.1927, 0.6697, 0.2417], ["H", "4e", 0.3344, 0.5547, 0.9093], ["H", "4e", 0.4646, 0.1034, 0.2353]], "relaxed_in": "r²SCAN", "starting_structure": "a calculated one from the Materials Project"}, "ground_state": {"method": "r²SCAN", "program": "dft", "energy_above_hull_meV_per_atom": 0, "magnetic_order": "none"}, "notes_on_the_results": {"notes": ["Every transition is moved up by 1.37 eV, which makes the least direct gap 5.47 eV, as in HSE06. That is also its band gap.", "The transition across r²SCAN's least direct gap, at Γ, is allowed: its Kane energy 2|p|²/m is 1.29 eV, as a mean over polarisations. Another strong transition lies only 0.04 eV higher, and isn't counted.", "Some polarisation reaches 1 per μm at 5.47 eV, and at 5.99 eV all of them do, a spread of 0.52 eV. The first polarisation lies along b and the last at 4° from c, 90° apart.", "Up to 12 eV, the mean ε₂, smoothed, has a peak of 1.9 at 10.9 eV.", "The onsets share the error of HSE06's gap. In our tests on crystals other than halides to which it gave 4 to 6 eV, HSE06 missed 14 measured band gaps by 0.4 eV on average, nearly always too narrow, and 28 edges of absorption by as much, either way.", "The remaining notes are on the crystal's structure and ground state.", "Learned potentials relaxed some other structures of this formula and put them higher, and DFT didn't calculate them, so one may still be lower."]}, "run_times": {"this_property": ["HSE06 single point with band energies (42 atoms, 20 k-points, bands at 6 k-points): 35 s on 16 vCPUs (AMD EPYC).", "r²SCAN single point with independent-particle optics, 2 runs (42 atoms, 48 k-points): 16 s (1 k-point for the optics, 72 empty bands) and 4.1 min (107 empty bands) on 16 vCPUs (AMD EPYC).", "Together these used 79 vCPU-minutes."]}}